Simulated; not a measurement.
{"formula": "YSc4Si4", "space_group": "P2_12_12_1", "property": "electric field gradients and quadrupole couplings", "method": {"name": "r²SCAN", "program": "dft", "known_error": "In our tests on 74 crystals, none a known magnet or with a U, 83 quadrupole couplings lay typically 10% from the measured ones, but small ones can be far off, and in four salts with nearly degenerate d orbitals Fe's Mössbauer splittings were mostly 1.6 to 3 times too large."}, "notes": ["The gradients are for atoms at rest. Vzz is the tensor's principal value of largest size. A coupling is the size of eQVzz/h, for the isotope's tabulated quadrupole moment Q (Stone, IAEA, INDC(NDS)-0833, 2021). A site's number counts its element's sites in the structure's order.", "The gradients are those of the magnetic state, whose order, uneven filling of the orbitals or slight distortion can give a site a gradient or an asymmetry that the structure's symmetry forbids. Where it makes a site's atoms differ, the largest is given. An NQR line leaves out the hyperfine field of that order, which would split it."], "caution": "Some of these results are doubtful; see the notes after them.", "values": {"sites": {"Y": {"Vzz_1e21_V_per_m2": 4.32, "asymmetry": 0.21}, "Sc1": {"Vzz_1e21_V_per_m2": -1.21, "asymmetry": 0.97, "isotope": "45Sc", "quadrupole_coupling_size_MHz": 6.45, "highest_NQR_line_MHz": 1.24}, "Sc2": {"Vzz_1e21_V_per_m2": 1.32, "asymmetry": 0.93, "Vzz_axis": "at 50° to its shortest bond (to Si)", "isotope": "45Sc", "quadrupole_coupling_size_MHz": 7.05, "highest_NQR_line_MHz": 1.37}, "Sc3": {"Vzz_1e21_V_per_m2": -2.03, "asymmetry": 0.63, "Vzz_axis": "towards a neighbouring Si", "isotope": "45Sc", "quadrupole_coupling_size_MHz": 10.8, "highest_NQR_line_MHz": 2.22}, "Sc4": {"Vzz_1e21_V_per_m2": 2.04, "asymmetry": 0.35, "Vzz_axis": "towards a neighbouring Si", "isotope": "45Sc", "quadrupole_coupling_size_MHz": 10.9, "highest_NQR_line_MHz": 2.3}, "Si1": {"Vzz_1e21_V_per_m2": 3.11, "asymmetry": 0.33}, "Si2": {"Vzz_1e21_V_per_m2": 3.04, "asymmetry": 0.68}, "Si3": {"Vzz_1e21_V_per_m2": 3.05, "asymmetry": 0.91}, "Si4": {"Vzz_1e21_V_per_m2": 2.25, "asymmetry": 0.26}}}, "structure": {"cell": {"a": 7.026, "b": 7.303, "c": 13.841}, "sites": [["Y", "4a", 0.2353, 0.1772, 0.1564], ["Sc", "4a", 0.0738, 0.6748, 0.8769], ["Sc", "4a", 0.0746, 0.6779, 0.1264], ["Sc", "4a", 0.0959, 0.5046, 0.5011], ["Sc", "4a", 0.2276, 0.1825, 0.8523], ["Si", "4a", 0.0268, 0.3698, 0.0014], ["Si", "4a", 0.0895, 0.4632, 0.7121], ["Si", "4a", 0.1045, 0.4737, 0.2924], ["Si", "4a", 0.2246, 0.1103, 0.4992]], "relaxed_in": "r²SCAN", "starting_structure": "a guess, made by putting other elements into another crystal's structure, and relaxing or resizing it with learned potentials"}, "ground_state": {"method": "r²SCAN", "program": "dft", "energy_above_hull_meV_per_atom": 15, "magnetic_order": "ferromagnetic", "kind_of_order_is_decided_in_this_method": false}, "notes_on_the_results": {"notes": ["At Y, Si1, Si2, Si3 and Si4, a coarser mesh of k-points may change the gradient by up to a quarter, or by 0.04 × 10²¹ V/m² where it is small.", "Where the asymmetry is near 1, Vzz's sign and axis say little.", "The remaining notes are on the crystal's structure and ground state.", "The magnetic order is undecided, since the lowest states are too close to rank with confidence. DFT often gives a metal weak moments that the real one lacks, so this one's may not be real."]}, "run_times": {"this_property": ["r²SCAN single point with electric field gradients, 2 runs (36 atoms, spin-polarised): 88 s (72 k-points) and 2.2 min (144 k-points) on 16 vCPUs (AMD EPYC)."]}}